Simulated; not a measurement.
{"formula": "CuScTe2", "space_group": "R3m", "property": "lattice thermal conductivity", "of": {"temperature_K": 600}, "method": {"name": "the phonons' Boltzmann equation with three-phonon, four-phonon and isotope scattering, and wave-like tunnelling between branches, on forces from r²SCAN+rVV10", "program": "The DFT code, phono3py 4.13 and FourPhonon 1.3, with our own scripts for the force constants", "known_error": "In our tests near 300 K, some in PBEsol, crystals that were too anharmonic for this method or had imaginary modes came out at 0.3 to 4 times the measured value."}, "notes": ["The crystal is taken as perfectly ordered, and any mixing of its elements on one kind of site, as in a solid solution, would usually lower the conductivity, and greatly if their masses differ widely.", "An element's sites are numbered in the order in which the structure lists them.", "Wavevectors q are in the reciprocal axes of the conventional cell.", "The values leave out spin–orbit coupling.", "The remaining notes are on the crystal's structure and ground state.", "r²SCAN+rVV10 puts Cu's and Ag's filled d levels too high, so such a compound's gap is typically 0.6 to 1.1 eV too narrow, and can close.", "With spin–orbit coupling a gap in r²SCAN+rVV10 is usually too narrow, so it needn't be nearer the real one than the gap without."], "caution": "Some of these results are doubtful; see the notes after them.", "structure": {"cell": {"a": 4.172, "c": 20.705}, "sites": [["Cu", "3a", 0, 0, 0], ["Sc", "3a", 0, 0, 0.135], ["Te", "3a", 0, 0, 0.3793], ["Te", "3a", 0, 0, 0.8772]], "relaxed_in": "r²SCAN+rVV10", "starting_structure": "a guess, made by putting other elements into another crystal's structure, and relaxing or resizing it with learned potentials"}, "values": {"conductivity_W_per_m_K": null}, "ground_state": {"method": "r²SCAN+rVV10", "program": "dft", "energy_above_hull_meV_per_atom": 8, "magnetic_order": "none"}, "notes_on_the_results": {"notes": ["The conductivity isn't settled, since in displacements as large as thermal motion's at 600 K the cubic forces are 31.5% of the harmonic ones, and we trust force constants of the lattice at rest only up to 30%. Its phonons' widths are on average 4.7% of their frequencies. The fitted force constants give no imaginary phonon.", "The solution itself came to 2.23 W/(m K), as a mean over directions. That and the figures below may be far off, and count as no values. In our tests, crystals that were too anharmonic mostly came out at 0.4 to 0.9 times their measured conductivities, but CuI at 4 times. The force constants were fitted to the forces in 150 randomly displaced supercells, without the long-range forces of Born charges, for which the crystal's gap in r²SCAN+rVV10 is too narrow.", "By direction, the solution came to 2.48 W/(m K) in the plane of a and b, and 1.72 along c.", "The heat capacity is 1.58 MJ/(m³ K). In displacements as large as classical thermal motion's, the cubic forces are 32% of the harmonic ones. The strongest bonds set that figure, which says little of a loosely held atom. Over all the modes, most of which carry little heat, the phonons' widths are on average 4.7% of their frequencies. Four-phonon collisions make 17% of the scattering of those that carry the heat.", "Half of the heat is carried by phonons below 41 cm⁻¹, and nine tenths below 81, in a spectrum that reaches 281. Half is carried by free paths of over 24 nm, in modes that hold 1.2% of the heat capacity. Half is carried by phonons that are faster than 1.9 km/s, and half by those that live longer than 11 ps. These medians follow whichever modes still carry the heat, so more scattering can raise them.", "By frequency, in steps of 20 cm⁻¹ from zero, the shares of the heat are 20, 29, 27, 14, 4 and 1%, with 5% above 120. By branch, counted from the lowest at each wavevector, the first 6 carry 29, 33, 26, 4, 4 and 1%, and the other 6 together 4%.", "These are the 8 modes with the largest shares of the heat on this mesh of 3,249 wavevectors, each with its number of equivalent wavevectors, its frequency, speed and lifetime, and their joint share: branch 3 at q = (1/19, 0, 0), ×6, 19 cm⁻¹, 4.0 km/s, 46 ps, 4.2%; branch 2 at q = (1/19, 0, 0), ×6, 10 cm⁻¹, 2.1 km/s, 120 ps, 3.1%; branch 1 at q = (1/19, 0, 1/3), ×6, 15 cm⁻¹, 2.1 km/s, 110 ps, 2.6%; branch 1 at q = (1/19, 0, 0), ×6, 9 cm⁻¹, 1.9 km/s, 100 ps, 2.2%; branch 3 at q = (0, 1/19, 1/3), ×6, 30 cm⁻¹, 4.1 km/s, 21 ps, 2.0%; branch 3 at q = (1/19, 0, 1/3), ×6, 29 cm⁻¹, 4.1 km/s, 18 ps, 1.7%; branch 2 at q = (1/19, 1/19, 0), ×6, 19 cm⁻¹, 2.2 km/s, 80 ps, 1.7%; branch 3 at q = (1/19, 1/19, 1/3), ×12, 39 cm⁻¹, 3.7 km/s, 14 ps, 1.7%. The modes nearest Γ also stand for the longer waves that the mesh misses, so their shares, and those of the lowest frequencies, depend on the mesh. The four-phonon rates are sampled at random, so the lifetime and share of a mode that is scattered mostly that way can be far off.", "It would be 22% higher without four-phonon scattering, the same with one isotope of each element, and 1% lower by relaxation times, which treat every collision as resisting the flow. Tunnelling between modes gives 5% of it, or 0.10 W/(m K), which is left out of the shares of the heat above. Our own correction for the longest sound waves, which phono3py's mesh samples poorly, gives 9% of the conductivity. In grains of 100 nm, whose walls scatter every phonon, it is 1.63 W/(m K), or 73% as much. That includes 0.10 W/(m K) of tunnelling, which was calculated again with the walls' scattering added to the modes' widths. Of the heat in those grains, tunnelling aside, half is carried below 49 cm⁻¹ and nine tenths below 92, and the lowest three branches carry 83%. With tunnelling, the conductivity within such a grain is 1.84 W/(m K) along a, 1.84 along b and 1.19 along c. Tunnelling isn't calculated again for the mean values without four-phonon scattering and with one isotope of each element, but is held at 0.10 W/(m K).", "By the fitted force constants, the lowest optical mode at Γ is 69 cm⁻¹, moving the atoms mostly perpendicular to c, with 66% of its kinetic energy on Te (44% on Te2 and 22% on Te1) and 26% on Cu; and the lowest mode of the waves that double the cell, at q = (0, 0, 3/2), is 30 cm⁻¹, moving the atoms mostly perpendicular to c, with 70% of its kinetic energy on Te (36% on Te2 and 34% on Te1), 17% on Cu and 13% on Sc. Under 40 cm⁻¹ the fit can be off by tens of cm⁻¹, and can hide a weak instability. A mode can be low because its atoms are heavy, so these shares needn't show which atom is held most loosely.", "At 600 K its phonons are strongly damped. Heat then also shifts their frequencies, which is left out, and can change the value by a third or more.", "A separate calculation of its harmonic spectrum, by frozen waves, found no imaginary mode at its own wavevectors.", "The remaining notes are on the crystal's structure and ground state.", "Spin–orbit coupling takes the ground state's density of states at the Fermi level from 0.00 to 0.05 per eV per atom."]}, "run_times": {"this_property": ["Drawing of randomly displaced supercells: 1 s on 4 vCPUs (AMD EPYC).", "r²SCAN+rVV10 single point, 150 runs: from 8 s (16 atoms, 48 k-points) to 49 s (32 atoms, 60 k-points) on 16 vCPUs (AMD EPYC), summing to 47 min.", "r²SCAN+rVV10 single point, 4 runs (16 atoms, 3×3×3 k-mesh): 23 to 24 s each on 4 vCPUs (AMD EPYC), summing to 93 s.", "phono3py and FourPhonon, phonon Boltzmann transport with three-phonon scattering and randomly sampled four-phonon processes, after a fit of force constants to given forces (4 atoms, 3,249 three-phonon q-points): 2.8 min on 16 vCPUs (Intel Xeon).", "Together these used 13 vCPU-hours."]}}